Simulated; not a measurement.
{"formula": "Na2HgSnTe4", "space_group": "C2", "property": "Mössbauer parameters", "of": {"nucleus": "119Sn"}, "method": {"name": "r²SCAN+rVV10", "program": "dft", "known_error": "In our tests its isomer shifts missed 27 measured ones by 0.12 mm/s on average, and its splittings were typically a quarter off, and too large for tin(II)."}, "notes": ["The parameters are for atoms at rest. Velocities are for the γ ray of 23.87 keV. The splitting has the sign of eQVzz, for the excited level's tabulated quadrupole moment Q of −132 mb (Stone, IAEA, INDC(NDS)-0833, 2021).", "The isomer shift is against CaSnO₃ or SnO₂, from the density at the nucleus by a straight line that is fitted to the measured shifts of 27 sites. How well it ranks similar crystals hasn't been tested.", "Spin–orbit coupling is left out, which can move the gradients at and beside Hg, Sn and Te. In our tests it moved some heavy elements' by next to nothing, and Bi's in Bi₂Se₃ by over half.", "The remaining notes are on the crystal's structure and ground state.", "The crystal's structure is within 0.1 Å of space group I-4.", "The gap in r²SCAN+rVV10 is typically 20 to 30% too narrow, by our tests.", "With spin–orbit coupling a gap in r²SCAN+rVV10 is usually too narrow, so it needn't be nearer the real one than the gap without."], "structure": {"cell": {"a": 10.285, "b": 11.237, "c": 7.289, "beta": 134.94}, "sites": [["Na", "2a", 0, 0, 0], ["Na", "2b", 0, 0.7493, 0.5], ["Hg", "2a", 0, 0.4979, 0], ["Sn", "2b", 0, 0.2484, 0.5], ["Te", "4c", 0.2162, 0.3757, 0.9555], ["Te", "4c", 0.2406, 0.1207, 0.5247]], "relaxed_in": "r²SCAN+rVV10", "starting_structure": "a calculated one, made by putting other elements into a structure from the Materials Project or the Crystallography Open Database and relaxing it with the learned potential PET-OMat"}, "values": {"sites": {"Sn": {"isomer_shift_mm_per_s": 1.78, "quadrupole_splitting_mm_per_s": -0.32, "Vzz_1e21_V_per_m2": 3.88, "asymmetry": 0.05, "Vzz_axis": "along b"}}}, "ground_state": {"method": "r²SCAN+rVV10", "program": "dft", "energy_above_hull_meV_per_atom": 44, "magnetic_order": "none"}, "notes_on_the_results": {"notes": ["By Löwdin's projections, Sn's valence shell holds 1.35 s and 2.24 p electrons, of which the p orbital along the axis of Vzz holds 0.73 electrons, and the two across it 0.75 each on average. These counts move charge from anions to cations, so they compare only between sites with like neighbours, and to about 0.03 electron. In our tests an imbalance of under 0.2 electron followed the gradient poorly. In a few test crystals an s electron was worth about +3.6 mm/s of shift, and a p electron −0.4."]}, "run_times": {"this_property": ["r²SCAN+rVV10 single point with electric field gradients (8 atoms, 5×5×5 k-mesh): 41 s on 4 vCPUs (Intel Xeon).", "r²SCAN+rVV10 single point (8 atoms, 5×5×5 k-mesh): 67 s on 4 vCPUs (Intel Xeon).", "Together these used 7.2 vCPU-minutes."]}}